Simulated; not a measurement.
{"formula": "ZrCuAuAl", "space_group": "P6_3mc", "property": "optical response and colour of a metal", "method": {"name": "r²SCAN", "program": "dft", "known_error": "In our tests on 21 metals, its reflectance near 633 nm missed the measured one by 4 percentage points in the median, but by 19 to 28 in copper, TiN and AuAl₂, and in an earlier test by 38 in VN."}, "notes": ["The spectrum is that of independent particles, without local fields or spin–orbit coupling. The free electrons' damping isn't calculated, but taken as 0.1 eV. The transitions between bands are smeared by 0.1 eV, and their lifetimes, which would smooth peaks and dips, are left out.", "A reflectance is a flat surface's at normal incidence, and the colour is that of its mirror reflection in daylight. They and ε are means over polarisations. The film is free-standing and has that mean ε, and the sunlight is AM1.5G. The sphere is far smaller than the wavelength, and a value for a range is a mean over photon energy. The dip is the lowest clear local minimum from 390 to 750 nm, and its place is only rough.", "r²SCAN puts the filled d bands of Cu and Au too high, so any transitions from them begin too low, in a true metal by some tenths of an eV.", "The lowest plasmon is taken as the first energy at which ε₁ rises through zero with an ε₂ under 2, or under 5 if that zero is sharp. The strongest peak of energy loss can lie far higher. Over 8 eV ε₁ often grazes zero, so the plasmon can be many eV wide, and another zero could have counted. Its energy hasn't been tested against measurement."], "structure": {"cell": {"a": 4.319, "c": 8.372}, "sites": [["Zr", "2b", "1/3", "2/3", 0], ["Cu", "2b", "1/3", "2/3", 0.3379], ["Au", "2b", "1/3", "2/3", 0.661], ["Al", "2a", 0, 0, 0.2668]], "relaxed_in": "r²SCAN", "starting_structure": "a calculated one from the Open Quantum Materials Database"}, "values": {"unscreened_plasma_energy_of_free_electrons_eV": 3.4, "least_unscreened_plasma_energy_over_polarisations_eV": 2.89, "polarisation_of_plasmon_and_onset": "across c", "lowest_plasmon_eV": 14.04, "interband_onset_eV": null, "reflectance_percent": {"450 nm": 52, "550 nm": 51, "633 nm": 47, "650 nm": 47}, "permittivity_at_633_nm": {"ε1": 10, "ε2": 18}, "dip_in_reflectance": {"wavelength_nm": 650, "reflectance_percent": 47}, "interband_ε2": {"0.5 eV": 12, "0.75 eV": 20, "1 eV": 20, "1.25 eV": 22, "1.5 eV": 22, "2 eV": 18, "3 eV": 16, "5 eV": 11}, "colour_CIELAB": {"L*": 76, "a*": -2, "b*": -1, "C*": 3}, "sunlight_absorbed_by_an_opaque_piece_percent": 49, "daylight_through_a_10_nm_film_percent": 20, "width_of_hyperbolic_range_eV": 0.0, "absorption_of_a_small_sphere_in_water_um2_per_um3": {"400 to 700 nm": 12, "700 to 1350 nm": 4.6}, "mean_interband_ε2_from_800_to_2500_nm": 20}, "ground_state": {"method": "r²SCAN", "program": "dft", "energy_above_hull_meV_per_atom": 23, "magnetic_order": "none"}, "notes_on_the_results": {"notes": ["The free electrons' plasma energy is 3.40 eV (3.6 across c and 2.9 along c). The plasmon is given for light polarised across c, where the crystal conducts best. That polarisation's ε₁ first rises through zero at 0.63 eV, but with an ε₂ of 17 that is too damped to count as a plasmon. The lowest zero that is sharp, or has little loss, is the plasmon at 14.04 eV.", "Up to 8 eV, the mean ε₂ of the transitions between bands has local peaks of 23 at 1.4 eV, 22 at 2.4 eV and 12 at 4.7 eV. For light polarised across c, the ε₂ of the transitions between bands is already over 1 at 0.3 eV, the lowest energy that is looked at, so no onset is given. A clear window, in which it stays under 1 just above the plasmon, is looked for only where the plasmon lies under 5 eV.", "At 633 nm, depending on the polarisation, it reflects 45% across c and 50% along c, a contrast of 4 points by the unrounded values.", "Between 0.5 and 5 eV, a small sphere of it in water absorbs with its most prominent peak at 4.00 eV, where its cross-section for each volume is 43 μm² per μm³ and ε is −3.0 + 7.4i for the polarisation that absorbs most. The sphere's plasmon needs ε₁ near −3.5 and a small ε₂.", "From 2.69 eV to 3.49 eV, ε₁ is negative for one polarisation and positive for another, and that is the widest of several such stretches. But to count as hyperbolic it has to be larger in size than ε₂ in both, and no such range is 0.05 eV wide. Within that stretch it comes nearest at 3.24 eV, where ε is 3.7 + 14i across c and −8.8 + 17i along c."]}, "run_times": {"this_property": ["r²SCAN single point with independent-particle optics (8 atoms, 600 k-points, 105 bands, k·p interpolation between the k-points): 74 s on 4 vCPUs (AMD EPYC)."]}}